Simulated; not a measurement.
{"formula": "Ba2ZrO3", "space_group": "Immm", "property": "optical response and colour of a metal", "method": {"name": "r²SCAN", "program": "dft", "known_error": "In our tests on 21 metals, its reflectance near 633 nm missed the measured one by 4 percentage points in the median, but by 19 to 28 in copper, TiN and AuAl₂, and in an earlier test by 38 in VN."}, "notes": ["The spectrum is that of independent particles, without local fields or spin–orbit coupling. The free electrons' damping isn't calculated, but taken as 0.1 eV. The transitions between bands are smeared by 0.1 eV, and their lifetimes, which would smooth peaks and dips, are left out.", "A reflectance is a flat surface's at normal incidence, and the colour is that of its mirror reflection in daylight. They and ε are means over polarisations. The film is free-standing and has that mean ε, and the sunlight is AM1.5G. The sphere is far smaller than the wavelength, and a value for a range is a mean over photon energy. The dip is the lowest clear local minimum from 390 to 750 nm, and its place is only rough."], "caution": "Some of these results are doubtful; see the notes after them.", "structure": {"cell": {"a": 3.949, "b": 4.24, "c": 13.744}, "sites": [["Ba", "4i", 0, 0, 0.3508], ["Zr", "2a", 0, 0, 0], ["O", "2d", 0.5, 0, 0.5], ["O", "4i", 0, 0, 0.1518]], "relaxed_in": "r²SCAN", "starting_structure": "a calculated one from the Alexandria database"}, "values": {"unscreened_plasma_energy_of_free_electrons_eV": null, "polarisation_of_plasmon_and_onset": "none, as they are those of the mean ε", "lowest_plasmon_eV": null, "interband_onset_eV": null, "reflectance_percent": {"450 nm": 23, "550 nm": 24, "633 nm": 22, "650 nm": 22}, "permittivity_at_633_nm": {"ε1": 4.0, "ε2": 3.0}, "dip_in_reflectance": {"wavelength_nm": 650, "reflectance_percent": 22}, "interband_ε2": {"0.5 eV": 14, "0.75 eV": 9.8, "1 eV": 6.9, "1.25 eV": 5.2, "1.5 eV": 4.7, "2 eV": 3.1, "3 eV": 2.7, "5 eV": 3.0}, "colour_CIELAB": {"L*": 56, "a*": -6, "b*": 1, "C*": 6}, "sunlight_absorbed_by_an_opaque_piece_percent": 74, "daylight_through_a_10_nm_film_percent": 65, "width_of_hyperbolic_range_eV": 0.0, "absorption_of_a_small_sphere_in_water_um2_per_um3": {"400 to 700 nm": 19, "700 to 1350 nm": 7.9}, "mean_interband_ε2_from_800_to_2500_nm": 7.6}, "ground_state": {"method": "r²SCAN", "program": "dft", "energy_above_hull_meV_per_atom": 121, "magnetic_order": "none"}, "notes_on_the_results": {"notes": ["In this method it is a semimetal, whose few free carriers depend on how the Fermi level is smeared. Their plasma energy comes out about 1.0 eV (1.6 along a, 0.8 along b and 0.2 along c), which is too rough to count as a value, and the plasmon gets none either.", "Up to 8 eV, the mean ε₂ of the transitions between bands has local peaks of 4.8 at 2.4 eV, 4.0 at 4.6 eV and 4.1 at 6.7 eV. It is already over 1 at 0.3 eV, the lowest energy that is looked at, so no onset is given. But it falls under 1 higher up. Counting only energies below 5 eV, it stays there longest from 3.73 eV, and that stretch ends at 3.98 eV.", "At 633 nm, by axis, ε is 0.71 + 5.2i along a, 5.3 + 2.5i along b and 5.9 + 1.1i along c. Depending on the polarisation, it reflects 29% along a, 18% along b and 18% along c, a contrast of 11 points.", "Between 0.5 and 5 eV, a small sphere of it in water absorbs with its most prominent peak at 2.60 eV, where its cross-section for each volume is 29 μm² per μm³ and ε is −2.0 + 3.7i for the polarisation that absorbs most. The sphere's plasmon needs ε₁ near −3.5 and a small ε₂.", "From 0.38 eV to 1.87 eV, ε₁ is negative for one polarisation and positive for another, and that is the widest of several such stretches. But to count as hyperbolic it has to be larger in size than ε₂ in both, and no such range is 0.05 eV wide. Within that stretch it comes nearest at 1.04 eV, where ε is −4.5 + 13i along a, 5.2 + 3.1i along b and 4.9 + 2.9i along c.", "The remaining notes are on the crystal's structure and ground state.", "The ground state's bands, in r²SCAN, touch or overlap only slightly, and that functional can close a real gap."]}, "run_times": {"this_property": ["r²SCAN single point with independent-particle optics (6 atoms, 480 k-points, 49 empty bands): 14 min on 4 vCPUs (AMD EPYC)."]}}